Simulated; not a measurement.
{"formula": "Ag2InS3", "space_group": "Fdd2", "property": "Bader charges", "method": {"name": "r²SCAN, with Bader's analysis of the density", "program": "our DFT code", "known_error": "In our tests on over 100 crystals, our DFT code's and VASP's mean charges of an element differed by 0.01 e in the median, and by about 0.3 e at most, in perchlorates, where our DFT code's match a calculation with all the electrons."}, "notes": ["Sites are numbered by element in the order of the structure's list, and are given only where an element's atoms differ by 0.05 e or more.", "A Bader charge is not an oxidation state: in a salt it's usually smaller, and in an alloy it also counts how the atoms share the space.", "Our own script averages the atoms' charges, and gives any maximum of the density on a bond between two like atoms of a non-metal or metalloid to those atoms.", "Electrons between the atoms, as in an electride, count as an atom's unless the density has a maximum there."], "structure": {"cell": {"a": 8.153, "b": 24.528, "c": 11.48}, "sites": [["Ag", "8a", 0, 0, 0], ["Ag", "8a", 0, 0, 0.4954], ["Ag", "16b", 0.0051, 0.1667, 0.4912], ["In", "16b", 0.0096, 0.3326, 0.4953], ["S", "16b", 0.0023, 0.2494, 0.8717], ["S", "16b", 0.0051, 0.4172, 0.8718], ["S", "16b", 0.0073, 0.4153, 0.3683]], "relaxed_in": "r²SCAN", "starting_structure": "a calculated one from the Alexandria database"}, "values": {"mean_charges_e": {"Ag": 0.48, "In": 1.33, "S": -0.77}, "charges_of_unlike_sites_e": {"S1": -0.72, "S2": -0.71, "S3": -0.87}, "mean_basin_volumes_Å3": {"Ag": 21.6, "In": 19.1, "S": 27.1}}, "ground_state": {"method": "r²SCAN", "program": "our DFT code", "energy_above_hull_meV_per_atom": 76, "magnetic_order": "none"}, "run_times": {"this_property": ["Our DFT code, r²SCAN single point with Bader charges (24 atoms, 144 k-points): 35 s on 16 vCPUs (AMD EPYC)."]}}